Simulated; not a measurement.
{"formula": "Mn3Ni9Ga4", "space_group": "P4/mmm", "property": "relaxed structure and formation energy", "method": {"name": "r²SCAN", "program": "dft", "known_error": "On magnetic metals in our tests, it missed measured formation enthalpies by 0.08 eV per atom and volumes by 2% on average. Its competing phases and elements may have used any of our builds. Put on one zero, their energies agreed within 0.13 meV per atom in nine of ten, but about one magnetic run in fifty ended in another state."}, "notes": ["A learned potential took the relaxation's first steps, and DFT finished it. No distortion of lower symmetry was looked for, except any that an order of spins or orbitals brings, so the crystal may be unstable against one.", "The hull is built from a list of measured and predicted phases of these elements, in the same method. Most of those were relaxed by a learned potential and then loosely by DFT, which in a few left the potential's cell as it was.", "In our tests the cohesive energies of 22 transition metals missed by 0.4 eV per atom on average, and a compound carries its elements' errors in proportion.", "The states at the Fermi level are averaged over about 0.1 eV.", "A label such as Mn1 counts that element's sites, in the structure's order.", "The formation energy is relative to antiferromagnetic δ-Mn (lower in r²SCAN than its usual form), ferromagnetic fcc Ni and α-Ga.", "The relaxed crystal is itself among the listed phases, one from the Materials Project.", "r²SCAN can give a metal moments that are too large, or that the real one lacks, and can choose the wrong order."], "values": {"formation_energy_eV_per_atom": -0.355, "energy_above_hull_meV_per_atom": 7, "cohesive_energy_eV_per_atom": 4.29, "band_gap_eV": 0.0, "states_at_fermi_level_per_eV_per_atom": 0.37, "unenhanced_sommerfeld_coefficient_mJ_per_K2_per_mol_of_atoms": 0.87, "density_g_per_cm3": 8.58, "volume_Å3_per_atom": 11.76, "magnetic_order": "ferromagnetic", "kind_of_order_is_decided_in_this_method": true, "net_moment_μB_per_formula_unit": 15.28, "dimensions_of_bonding": 3, "is_polar": false, "nearest_neighbours_Å": {"Ni–Ni": 2.46, "Ni–Ga": 2.49, "Mn–Ni": 2.51}, "neighbours": {"Mn1 and Mn2": "8 Ni at 2.51 to 2.52 Å and 4 Ga at 2.70 Å [cuboctahedron]", "Ni1": "8 Ni at 2.46 Å and 4 Ga at 2.70 Å [cuboctahedron]", "Ni2": "5 Ni (1 at 2.46, 2 at 2.65 and 2 at 2.74 Å), 4 Ga (3 at 2.49 and 1 at 2.54 Å) and 3 Mn (2 at 2.51 and 1 at 2.52 Å) [cuboctahedron]", "Ga1": "8 Ni at 2.54 Å and 4 Mn at 2.70 Å [cuboctahedron]", "Ga2": "8 Ni at 2.49 Å and 4 Mn at 2.70 Å [cuboctahedron]", "Ga3": "10 Ni (8 at 2.49 and 2 at 2.70 Å) and 2 Mn at 2.70 Å [cuboctahedron]"}, "shortest_distances_of_other_pairs_Å": {"Mn–Mn": 3.81, "Ga–Ga": 3.81}, "lowest_mixture_of_other_formulas": [{"formula": "Ni2MnGa", "space_group": "I4/mmm", "share_of_atoms": 0.75, "formation_energy_eV_per_atom": -0.391, "structure_is_from": "the Materials Project"}, {"formula": "Ni3Ga", "space_group": "Pm-3m", "share_of_atoms": 0.25, "formation_energy_eV_per_atom": -0.278, "structure_is_from": "the Materials Project"}], "energy_above_that_mixture_meV_per_atom": 7}, "structure": {"cell": {"a": 5.39, "c": 6.478}, "sites": [["Mn", "1a", 0, 0, 0], ["Mn", "2e", 0, 0.5, 0.5], ["Ni", "1c", 0.5, 0.5, 0], ["Ni", "8r", 0.2544, 0.2544, 0.2476], ["Ga", "1b", 0, 0, 0.5], ["Ga", "1d", 0.5, 0.5, 0.5], ["Ga", "2f", 0, 0.5, 0]], "relaxed_in": "r²SCAN", "before_relaxation": {"source": "a calculated one from the Materials Project", "space_group": "P4/mmm", "cell": {"a": 5.293, "c": 6.77}, "sites": [["Mn", "1a", 0, 0, 0], ["Mn", "2e", 0, 0.5, 0.5], ["Ni", "1c", 0.5, 0.5, 0], ["Ni", "8r", 0.2477, 0.2477, 0.2496], ["Ga", "1b", 0, 0, 0.5], ["Ga", "1d", 0.5, 0.5, 0.5], ["Ga", "2f", 0, 0.5, 0]]}}, "notes_on_the_results": {"notes": ["Another structure of this formula, one from the Materials Project in space group Pm-3m, lies 15 meV per atom above the crystal."]}, "run_times": {"relaxation_and_ground_state": ["The learned potential PET-OMat, first guess at the structure, which DFT may not use (16 atoms): 7 s on 4 vCPUs (AMD EPYC).", "r²SCAN single point, 4 runs (16 atoms, spin-polarised): from 11 s (54 k-points) to 43 s (250 k-points, light settings) on 4 vCPUs (Intel Xeon), summing to 1.9 min.", "r²SCAN single point, 7 runs (spin-polarised): from 12 s (16 atoms, 250 k-points, light settings) to 85 s (32 atoms, 256 k-points) on 16 vCPUs, summing to 4.1 min.", "r²SCAN relaxation, 2 runs (16 atoms, spin-polarised): 73 s (192 k-points, 6 steps) and 2.4 min (490 k-points, 4 steps) on 4 vCPUs (Intel Xeon).", "r²SCAN relaxation (32 atoms, 100 k-points, spin-polarised, 5 steps): 71 s on 16 vCPUs (AMD EPYC).", "r²SCAN single point (16 atoms, 250 k-points, spin-polarised, light settings): 6.8 min on 4 vCPUs (Intel Xeon Platinum 8259CL).", "r²SCAN single point with band energies (16 atoms, 490 k-points, bands at 125 k-points, spin-polarised): 31 s on 16 vCPUs (Intel Xeon).", "Together these used 2.4 vCPU-hours."]}}